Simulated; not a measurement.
{"material": "amorphous Sc₀.₈Zr₀.₂O₀.₉₇N₀.₄₂ on 4H-SiC", "family": "amorphous insulators on GaN and silicon carbide", "design": {"channel": "4H-SiC", "host": "Sc", "guest": "Zr", "share": 0.2, "nitrogen": 0.3}, "what": "one cell of amorphous Sc₀.₈Zr₀.₂O₀.₉₇N₀.₄₂", "formula": "Sc36Zr9N18O45", "method": "Quenched from the melt with the learned potential PET-MAD, which also gave the vibrations, and relaxed with its cell in r²SCAN (our DFT code). The gap with vibrations is from one snapshot, so its difference from the gap at rest is noisy. A gap is at Γ. It passes over one filled level for every 20 anions, and up to as many empty ones that are spread over fewer than ten atoms. The optical permittivity is from r²SCAN in VASP.", "check_against_measurements": {"summary": "Barriers for holes were compared with 18 photoemission values from three groups, mostly of simple oxides on GaN. A change of insulator within one group's values was 0.63 eV off, against 1.03 eV for predicting no change, but among the metal oxides alone it was hardly better than predicting no change. Barriers for electrons failed the same check (1.6 eV off, no better than no change), and oxynitrides, the interface's own dipole and the other properties are unchecked.", "properties": {"barrier for holes": {"bar": "missed, with an error in a change of 0.63 eV, where 0.5 was allowed and predicting no change gives 1.03", "least_change_taken_as_resolved": "0.65 eV"}}, "failed": {"barrier for electrons": "an error in a change of 1.63 eV, against a bar of 0.50 and 1.60 for predicting no change"}}, "known_limit": "Against 12 measured cases on GaN and SiC, ten of this method's conduction edges were within about 0.8 eV, as often high as low. MgO's was about 3 eV too low, and that of an oxide of Al and Ti 1.5 eV too high. So a change in the barrier for electrons between insulators was no better than predicting none.", "caveats": ["By our own rule, a cell is partly crystallised if its cations' strongest Bragg peak is over half a perfect crystal's. Glassy ones have 0.15 to 0.4 of it, and some lie between.", "The hybrid's gaps of these glasses can miss those of real films by about 2 eV either way. Silica's is 9.9 eV against a measured 8.9 (Afanas'ev and Stesmans, 2000), and MgO's barriers on GaN are 2.3 eV for holes and 0.1 for electrons, against a measured 1.2 and 2.8 (Supardan and colleagues, 2019)."], "quench_ps": 14.1, "partly_crystallised": false, "gap_ev": {"r2scan": 3.107, "hse06": 4.005, "dielectric_dependent_pbe0": 4.273, "dielectric_dependent_pbe0_with_vibrations": 4.159}, "cations": {"Sc": {"anions_around": 5.528, "median_bond_angstrom": 2.115}, "Zr": {"anions_around": 6.111, "median_bond_angstrom": 2.129}}, "largest_force_left_ev_angstrom": 0.014, "structure_from_learned_potential": {"lattice_angstrom": [[11.168, 0.0, 0.0], [0.0, 11.168, 0.0], [0.0, 0.0, 11.168]], "sites_fractional": [["Sc", 0.877, 0.9531, 0.5072], ["Sc", 0.1833, 0.4515, 0.0364], ["Sc", 0.8822, 0.2147, 0.4086], ["N", 0.5682, 0.2649, 0.9852], ["Sc", 0.0447, 0.9135, 0.7688], ["O", 0.8314, 0.6397, 0.1636], ["Sc", 0.7837, 0.5822, 0.9819], ["Zr", 0.0659, 0.9813, 0.2642], ["N", 0.2939, 0.8163, 0.0098], ["O", 0.6991, 0.2305, 0.4565], ["O", 0.152, 0.0896, 0.3941], ["Sc", 0.7583, 0.8653, 0.7524], ["O", 0.0715, 0.1648, 0.179], ["O", 0.3713, 0.4969, 0.9925], ["O", 0.9896, 0.8156, 0.4249], ["O", 0.2435, 0.8872, 0.3053], ["Zr", 0.889, 0.4911, 0.2467], ["O", 0.8617, 0.1283, 0.0248], ["Sc", 0.6006, 0.8629, 0.0197], ["Sc", 0.553, 0.6501, 0.7918], ["Sc", 0.3352, 0.8195, 0.828], ["Sc", 0.367, 0.5696, 0.6045], ["O", 0.4101, 0.9658, 0.7632], ["N", 0.997, 0.5587, 0.382], ["Sc", 0.7315, 0.1816, 0.6338], ["N", 0.0102, 0.7816, 0.9113], ["N", 0.1832, 0.6218, 0.1093], ["Sc", 0.1863, 0.3507, 0.789], ["Sc", 0.5312, 0.9604, 0.625], ["O", 0.9035, 0.792, 0.6604], ["N", 0.9741, 0.8632, 0.154], ["O", 0.3811, 0.6734, 0.7427], ["N", 0.6071, 0.7879, 0.6783], ["O", 0.1224, 0.0534, 0.8539], ["O", 0.2432, 0.4229, 0.3551], ["Sc", 0.3735, 0.7416, 0.3854], ["O", 0.6297, 0.5325, 0.9146], ["Sc", 0.1001, 0.1551, 0.5646], ["O", 0.8459, 0.2647, 0.2341], ["Sc", 0.9597, 0.2856, 0.0843], ["Sc", 0.7095, 0.1612, 0.9294], ["O", 0.3653, 0.6136, 0.2525], ["N", 0.3699, 0.0821, 0.0197], ["O", 0.2962, 0.1625, 0.567], ["N", 0.4906, 0.6078, 0.4638], ["Sc", 0.4943, 0.4083, 0.8893], ["Sc", 0.4119, 0.2864, 0.6348], ["O", 0.8917, 0.5445, 0.8452], ["O", 0.8102, 0.2406, 0.8024], ["O", 0.3563, 0.273, 0.8165], ["O", 0.0494, 0.4206, 0.1729], ["Sc", 0.1845, 0.1366, 0.0103], ["Zr", 0.1102, 0.4435, 0.5108], ["O", 0.4948, 0.4644, 0.712], ["O", 0.1603, 0.9813, 0.1032], ["O", 0.5133, 0.3624, 0.234], ["O", 0.7296, 0.4459, 0.3204], ["O", 0.4902, 0.3474, 0.4776], ["N", 0.0797, 0.285, 0.9437], ["O", 0.1537, 0.5158, 0.8601], ["Zr", 0.3385, 0.9438, 0.1419], ["Sc", 0.1175, 0.788, 0.0592], ["O", 0.9012, 0.1294, 0.5681], ["O", 0.7756, 0.368, 0.6125], ["Sc", 0.4256, 0.4699, 0.3481], ["Sc", 0.5399, 0.1923, 0.3739], ["Sc", 0.4559, 0.1115, 0.8567], ["N", 0.4894, 0.8406, 0.1885], ["O", 0.2667, 0.2999, 0.1166], ["O", 0.5482, 0.1628, 0.6893], ["O", 0.7464, 0.7791, 0.9311], ["O", 0.0028, 0.5477, 0.6326], ["O", 0.2609, 0.4187, 0.6215], ["Sc", 0.7984, 0.0841, 0.1919], ["Sc", 0.1709, 0.5836, 0.2896], ["Sc", 0.8468, 0.7976, 0.2609], ["Zr", 0.9172, 0.6653, 0.5142], ["O", 0.62, 0.0076, 0.9078], ["N", 0.0531, 0.294, 0.4315], ["O", 0.758, 0.589, 0.5288], ["Zr", 0.044, 0.6422, 0.8014], ["N", 0.2302, 0.6506, 0.4683], ["N", 0.728, 0.8295, 0.4036], ["O", 0.4948, 0.7426, 0.9359], ["O", 0.8859, 0.9862, 0.8308], ["N", 0.0467, 0.2905, 0.6935], ["Sc", 0.1727, 0.8179, 0.5392], ["Sc", 0.6655, 0.4267, 0.49], ["Sc", 0.8953, 0.3994, 0.7301], ["Sc", 0.6086, 0.9332, 0.2976], ["N", 0.8953, 0.0367, 0.3397], ["O", 0.0762, 0.9718, 0.5977], ["O", 0.3467, 0.873, 0.524], ["O", 0.7362, 0.9085, 0.1472], ["N", 0.3605, 0.1501, 0.2869], ["O", 0.1627, 0.7742, 0.7182], ["Sc", 0.8796, 0.8931, 0.9953], ["Sc", 0.9805, 0.1667, 0.8322], ["N", 0.6223, 0.1373, 0.2149], ["O", 0.814, 0.4192, 0.0709], ["Sc", 0.3225, 0.0351, 0.4335], ["Zr", 0.3719, 0.6611, 0.0744], ["Sc", 0.6342, 0.7139, 0.512], ["Sc", 0.6808, 0.3299, 0.1721], ["Zr", 0.1887, 0.2503, 0.2926], ["Zr", 0.4354, 0.2212, 0.1243], ["O", 0.518, 0.0214, 0.4429], ["O", 0.7193, 0.9954, 0.6287]]}, "structure_after_r2scan": {"lattice_angstrom": [[11.161, 0.029, 0.035], [0.029, 11.094, 0.035], [0.035, 0.035, 11.243]], "sites_fractional": [["Sc", 0.8464, 0.9482, 0.4959], ["Sc", 0.1858, 0.4527, 0.0437], ["Sc", 0.8815, 0.2137, 0.4083], ["N", 0.5715, 0.2692, 0.991], ["Sc", 0.0413, 0.9103, 0.76], ["O", 0.833, 0.6393, 0.166], ["Sc", 0.7811, 0.5852, 0.9834], ["Zr", 0.0561, 0.9592, 0.2852], ["N", 0.2825, 0.8174, 0.0154], ["O", 0.702, 0.2332, 0.4594], ["O", 0.1511, 0.0853, 0.388], ["Sc", 0.7586, 0.8666, 0.7489], ["O", 0.0664, 0.1671, 0.1725], ["O", 0.3699, 0.502, 0.9969], ["O", 0.9659, 0.8168, 0.3976], ["O", 0.2526, 0.8789, 0.3164], ["Zr", 0.8924, 0.4888, 0.248], ["O", 0.8571, 0.1314, 0.0187], ["Sc", 0.5941, 0.8648, 0.0144], ["Sc", 0.5469, 0.6554, 0.7877], ["Sc", 0.3327, 0.8248, 0.8412], ["Sc", 0.3795, 0.5629, 0.6001], ["O", 0.4057, 0.9664, 0.7574], ["N", 0.0064, 0.5494, 0.3859], ["Sc", 0.7302, 0.1855, 0.6336], ["N", 0.9961, 0.7783, 0.9154], ["N", 0.1781, 0.624, 0.1201], ["Sc", 0.188, 0.3491, 0.7923], ["Sc", 0.5294, 0.9559, 0.6182], ["O", 0.9037, 0.8106, 0.6441], ["N", 0.9576, 0.8762, 0.1513], ["O", 0.3764, 0.701, 0.7116], ["N", 0.6153, 0.7835, 0.6741], ["O", 0.1149, 0.0447, 0.8588], ["O", 0.2425, 0.4174, 0.3618], ["Sc", 0.3856, 0.7423, 0.3739], ["O", 0.6245, 0.5414, 0.9208], ["Sc", 0.1007, 0.1417, 0.5605], ["O", 0.8466, 0.2639, 0.2329], ["Sc", 0.9574, 0.2865, 0.0804], ["Sc", 0.7071, 0.1638, 0.9232], ["O", 0.3658, 0.6069, 0.2551], ["N", 0.3663, 0.0785, 0.0175], ["O", 0.2966, 0.1613, 0.5606], ["N", 0.5064, 0.5977, 0.4584], ["Sc", 0.494, 0.414, 0.8958], ["Sc", 0.4082, 0.2783, 0.6335], ["O", 0.8874, 0.5413, 0.8459], ["O", 0.8109, 0.2438, 0.7969], ["O", 0.3586, 0.2742, 0.8161], ["O", 0.05, 0.4146, 0.1736], ["Sc", 0.1761, 0.1277, 0.0137], ["Zr", 0.1126, 0.4294, 0.5185], ["O", 0.4945, 0.4832, 0.7229], ["O", 0.1552, 0.9752, 0.1226], ["O", 0.5121, 0.3543, 0.2395], ["O", 0.7308, 0.444, 0.3175], ["O", 0.4907, 0.3501, 0.4841], ["N", 0.0802, 0.2802, 0.9407], ["O", 0.1544, 0.5125, 0.8696], ["Zr", 0.3322, 0.9456, 0.1502], ["Sc", 0.1066, 0.79, 0.063], ["O", 0.9055, 0.118, 0.5694], ["O", 0.7728, 0.3786, 0.6109], ["Sc", 0.4246, 0.4633, 0.349], ["Sc", 0.5446, 0.2007, 0.3738], ["Sc", 0.4531, 0.1099, 0.8541], ["N", 0.4803, 0.8322, 0.1863], ["O", 0.2689, 0.3002, 0.1197], ["O", 0.5517, 0.1709, 0.6964], ["O", 0.7371, 0.7815, 0.929], ["O", 0.0107, 0.5511, 0.6379], ["O", 0.2668, 0.4165, 0.6255], ["Sc", 0.806, 0.082, 0.1889], ["Sc", 0.1758, 0.5851, 0.302], ["Sc", 0.8294, 0.7983, 0.2546], ["Zr", 0.9378, 0.668, 0.5106], ["O", 0.6149, 0.01, 0.9052], ["N", 0.0527, 0.2867, 0.4307], ["O", 0.7752, 0.6026, 0.5075], ["Zr", 0.0426, 0.6364, 0.8115], ["N", 0.2424, 0.6563, 0.4769], ["N", 0.7075, 0.8497, 0.3957], ["O", 0.4817, 0.7471, 0.9294], ["O", 0.8823, 0.9887, 0.8254], ["N", 0.0509, 0.2926, 0.6867], ["Sc", 0.2398, 0.8034, 0.5884], ["Sc", 0.6666, 0.4384, 0.4844], ["Sc", 0.894, 0.4017, 0.7272], ["Sc", 0.5957, 0.9475, 0.288], ["N", 0.894, 0.0407, 0.3417], ["O", 0.1264, 0.9558, 0.5996], ["O", 0.3944, 0.8666, 0.5148], ["O", 0.7229, 0.9126, 0.1413], ["N", 0.3593, 0.1308, 0.2764], ["O", 0.164, 0.7705, 0.7498], ["Sc", 0.8707, 0.8979, 0.9895], ["Sc", 0.9796, 0.1662, 0.8299], ["N", 0.6278, 0.1374, 0.2168], ["O", 0.8149, 0.4219, 0.0721], ["Sc", 0.3232, 0.0295, 0.4305], ["Zr", 0.3675, 0.6668, 0.08], ["Sc", 0.6388, 0.718, 0.5052], ["Sc", 0.6798, 0.3275, 0.1688], ["Zr", 0.1794, 0.2458, 0.2872], ["Zr", 0.4335, 0.2152, 0.124], ["O", 0.5182, 0.0387, 0.4435], ["O", 0.7125, 0.9985, 0.6277]]}, "run_times": ["r²SCAN and HSE06 on the channel's crystal in our DFT code (8 atoms): 8 s on 16 vCPUs (Intel Xeon).", "melt, quench and vibrations of the glass with PET-MAD, 6 runs (108 atoms): 1,032 to 2,112 s each on 4 vCPUs (AMD EPYC, Intel Xeon).", "r²SCAN relaxation of the glass in our DFT code, 6 runs (108 atoms): 153 to 685 s each on 16 vCPUs (Intel Xeon).", "levels of the glass in our DFT code, once with HSE06 and twice with dielectric-dependent PBE0, 6 runs (108 atoms): 438 to 894 s each on 16 vCPUs (Intel Xeon).", "melt and quench of the insulator on the channel with PET-MAD, 10 runs (286 atoms): 1,206 to 2,056 s each on 16 vCPUs (AMD EPYC, Intel Xeon).", "r²SCAN relaxation of the stack in our DFT code, 10 runs (382 atoms): 222 to 568 s each on 16 vCPUs (Intel Xeon)."]}